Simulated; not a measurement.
{"formula": "Sr2ScWO6", "space_group": "P-1", "property": "orbital make-up of the electronic states", "method": {"name": "r²SCAN+U (U = 3 eV on W), with Löwdin's projections of the states", "program": "our DFT code", "known_error": "In our tests on eleven compounds of Cr to Ni, VASP's U, which acts on other orbitals than our DFT code's, gave the d states 1 to 9 points more of the valence edge, in one made the lowest empty state another band's, and moved the d states' centre up by up to 0.4 eV and the anion's p down by up to 0.6 in the five where those were compared, while another choice of orbitals often changes a share by 10 to 60% of itself."}, "notes": ["Our DFT code projects the states on free atoms' orbitals, made orthogonal by Löwdin's method, and our own script averages over energy, so counts and shares are approximate.", "A shell's centre is the mean energy of the middle 80% of its filled states, over all its element's atoms, and its marks are the means around their 10% and 90% points. Its count includes its share of the bonds, so a formally empty shell has one too.", "What a shell has below the lowest energy that is counted, as in the 2s bands of N, O and F, is left out, so its count can be short.", "Energies are from the valence-band top, and states are counted down to −12 eV. A shell may have gaps between its marks, so its centre is a mean and needn't be a level. Weight in a distant band can pull a mark far out, and the centre too.", "The U lowers the filled states of the shell that it acts on and raises the empty ones, so these figures depend on its size.", "The shares of the highest filled and the lowest empty state are means over any states that are degenerate with them. Those within 0.3 eV can differ, since a flatter band nearby can outweigh that state.", "The rest of the states lies in shells that aren't named, such as most elements' outer s, or in no orbital, as between the atoms. Most metals' empty p shells aren't projected on, so their neighbours' counts and shares take in part of that weight.", "The empty d shell of Sr is projected on for the shares, and not for the counts.", "The d shells of Sr and Sc are wide enough to take in part of the neighbours' states, so their weight in the filled states can be too high.", "These states are calculated without spin–orbit coupling, which would split W 5d.", "The remaining notes are on the crystal's structure and ground state.", "The crystal's structure is within 0.1 Å of space group C2/m.", "The gap in r²SCAN+U may be too narrow, but a U on Mo or W can also open a gap in a crystal that is really a metal.", "The magnetic orders were compared without spin–orbit coupling, which is strong on W, and can change which is lowest.", "r²SCAN+U can choose the wrong magnetic order, or give one to a crystal that really has none.", "A U can give moments to a compound with one d electron that really has none, as it does the metal SrVO₃, and VO₂, whose ions really pair.", "With a U, an order of the d orbitals can distort a crystal far more than it really does."], "caution": "The crystal's structure or ground state is in some doubt; see the notes after the results.", "values": {"filled_shells": {"Sc 3d": {"electrons_per_atom": 1.3, "centre_eV": -4.77, "lower_mark_eV": -6.5, "upper_mark_eV": -2.8}, "W 5d": {"electrons_per_atom": 3.3, "centre_eV": -5.46, "lower_mark_eV": -6.8, "upper_mark_eV": -0.6}, "O 2p": {"electrons_per_atom": 5.1, "centre_eV": -4.26, "lower_mark_eV": -6.3, "upper_mark_eV": -2.7}}, "shares_within_0.3_eV_of_the_valence_band_top_percent": {"W 5d": 51, "O 2p": 38, "Sc 3d": 5, "Sr 4d": 4, "the rest": 3}, "shares_within_0.3_eV_of_the_conduction_band_bottom_percent": {"W 5d": 60, "Sc 3d": 23, "O 2p": 11, "Sr 4d": 4, "the rest": 2}, "shares_of_the_highest_filled_state_percent": {"W 5d": 52, "O 2p": 40, "Sr 4d": 4, "the rest": 4}, "shares_of_the_lowest_empty_state_percent": {"W 5d": 59, "Sc 3d": 25, "O 2p": 9, "Sr 4d": 4, "the rest": 2}}, "structure": {"cell": {"a": 5.654, "b": 5.661, "c": 5.662, "alpha": 119.35, "beta": 118.98, "gamma": 91.38}, "sites": [["Sr", "2i", 0.2424, 0.7507, 0.4921], ["Sc", "1a", 0, 0, 0], ["W", "1e", 0.5, 0.5, 0], ["O", "2i", 0.2173, 0.7085, 0.9989], ["O", "2i", 0.2219, 0.2203, 0.5089], ["O", "2i", 0.3266, 0.2589, 0.0603]], "relaxed_in": "r²SCAN+U (U = 3 eV on W)", "starting_structure": "a calculated one from the Alexandria database"}, "ground_state": {"method": "r²SCAN+U", "program": "our DFT code", "energy_above_hull_meV_per_atom": 0, "magnetic_order": "antiferromagnetic"}, "notes_on_the_results": {"notes": ["The remaining notes are on the crystal's structure and ground state.", "The crystal's relaxation began in space group C2/m with 10 atoms in the primitive cell, and didn't keep that symmetry.", "The lowest calculated mixture of competing phases rests on the fitted energy of W, with which that metal's compounds are usually off by 0.1 eV for each of its atoms, and seldom by over 0.3. Alloys and other metal-rich compounds of W are left out in r²SCAN+U, and one of them might lower the mixture.", "The pattern of the opposed spins is in doubt, since the order that was lowest in rougher runs seems to lack a change of structure by which the ground state gained.", "The electrons with a U may settle in several states, and this is the lowest that a search found in this cell."]}, "run_times": {"this_property": ["Our DFT code, r²SCAN+U single point with density of states, 2 runs (20 atoms, 75 k-points, 700-point k-mesh for the density of states, spin-polarised): 2.5 to 2.6 min each on 16 vCPUs (AMD EPYC).", "Of these, the runs added for the analysis of the shells (methods run: r²SCAN+U) used 42 vCPU-minutes.", "Of these, the runs added for the analysis of the band edges (methods run: r²SCAN+U) used 40 vCPU-minutes.", "A calculation may also rest on runs that weren't added for it."]}}